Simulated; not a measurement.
{"formula": "Sb", "space_group": "R-3m", "property": "phonon spectrum", "method": {"name": "harmonic phonons by finite displacements in r²SCAN+rVV10", "program": "The DFT code for the forces and phonopy 4.13 for the interpolation, with our own scripts for the force constants and sums", "known_error": "In our tests on crystals that r²SCAN makes metals without moments, the entropy at 298 K was typically 2% from the measured one and at worst 13% too low (13 crystals), the highest optical frequency at Γ, without any longitudinal shift, typically 4% and at worst 14% (14), and the zone's boundary wasn't tested."}, "notes": ["The force constants are from frozen waves at 8 distinct wavevectors, on a superlattice that is at least 12 Å across.", "The electrons are smeared by 0.15 eV, which weakens any anomaly that comes from the Fermi surface.", "The sums over the modes are given whether or not the crystal survives to each temperature, and leave out anharmonicity, thermal expansion and the electrons' part.", "The k-points can move a metal's low modes far: in our tests a denser mesh raised one by half in one metal, and made a large imaginary one real in another.", "An instability that the Fermi surface causes between the calculated wavevectors could be missed, as could a weak one to a uniform strain.", "The Debye temperature is that of a Debye spectrum with the same mean frequency, and can lie far from the usual one, which rests on the sound waves.", "The dispersion's lines are in the reciprocal axes of the conventional cell, and run from Γ up to the wave that doubles the primitive cell. A point with * is interpolated, which is least sure for the lowest branches, and can make a real mode imaginary.", "Wavevectors q are in the reciprocal axes of the conventional cell.", "The values leave out spin–orbit coupling."], "caution": "Some of these results are doubtful; see the notes after them.", "structure": {"cell": {"a": 4.328, "c": 11.342}, "sites": [["Sb", "6c", 0, 0, 0.2333]], "relaxed_in": "r²SCAN+rVV10", "starting_structure": "a measured one from the Crystallography Open Database"}, "values": {"has_imaginary_modes": false, "highest_frequency_cm-1": 171, "optical_frequencies_at_gamma_cm-1": [105, 105, 153], "frequencies_at_zone_boundary_cm-1": {"q = (0, 1/2, 1)": [49, 53, 68, 116, 126, 141], "q = (0, 0, 3/2)": [59, 59, 76, 152, 152, 171], "q = (1/2, 0, 1/2)": [74, 85, 90, 143, 145, 160]}, "dispersion_cm-1": {"(ζ, 0, 0)": {"ζ = 0": [0, 0, 0, 105, 105, 153], "ζ = 3/8*": [61, 64, 92, 132, 143, 152], "ζ = 3/4": [49, 64, 80, 135, 145, 159], "ζ = 9/8*": [45, 53, 70, 138, 147, 162], "ζ = 3/2": [49, 53, 68, 116, 126, 141]}, "(ζ, ζ, 0)": {"ζ = 0": [0, 0, 0, 105, 105, 153], "ζ = 1/6*": [40, 62, 83, 127, 144, 145], "ζ = 1/4": [55, 81, 89, 132, 144, 147], "ζ = 1/3*": [63, 76, 83, 129, 140, 140], "ζ = 1/2": [49, 53, 68, 116, 126, 141]}, "(0, 0, ζ)": {"ζ = 0": [0, 0, 0, 105, 105, 153], "ζ = 3/8*": [21, 21, 29, 113, 113, 155], "ζ = 3/4*": [40, 40, 54, 131, 131, 162], "ζ = 9/8*": [54, 54, 70, 146, 146, 168], "ζ = 3/2": [59, 59, 76, 152, 152, 171]}}, "density_of_states": {"bin_width_cm-1": 10, "percent_of_modes": [0, 0, 1, 2, 5, 10, 13, 11, 7, 1, 0, 1, 8, 14, 19, 7, 1, 0]}, "mean_frequency_cm-1": 102, "debye_temperature_of_the_mean_frequency_K": 196, "widest_gap_cm-1": 12, "branch_groups": [{"branches": 3, "range_cm-1": [0, 93]}, {"branches": 3, "range_cm-1": [105, 171]}], "zero_point_energy_meV_per_atom": 19.0, "vibrational_free_energy_meV_per_atom": {"50 K": 18, "100 K": 10, "200 K": -19, "298 K": -61, "600 K": -232, "1000 K": -519}, "vibrational_entropy_J_per_K_mol_atoms": {"50 K": 8.0, "100 K": 20.0, "200 K": 35.5, "298 K": 45.1, "600 K": 62.4, "1000 K": 75.1}, "isochoric_heat_capacity_J_per_K_mol_atoms": {"50 K": 13.1, "100 K": 20.6, "200 K": 23.7, "298 K": 24.4, "600 K": 24.8, "1000 K": 24.9}, "isochoric_specific_heat_at_298_K_J_per_g_K": 0.2, "mean_on_site_force_constant_N_per_m": {"Sb": 86}, "rms_displacement_along_one_axis_at_298_K_Å": {"Sb": 0.106}, "rms_displacement_along_one_axis_at_0_K_Å": {"Sb": 0.041}, "rms_displacement_by_axis_at_298_K_Å": {"Sb": {"c": 0.113, "perpendicular to c": 0.103}}}, "measured": ["The measured heat capacity is 25.2 J/(K·mol of atoms), at 298.15 K (quoted by the CRC Handbook of Chemistry and Physics, 2000).", "The measured standard entropy is 45.7 J/(K·mol of atoms), at 298.15 K (quoted by the CRC Handbook of Chemistry and Physics, 2000).", "The measured highest Raman-active phonon that isn't an LO mode is 150 cm⁻¹, at room temperature, by Raman spectroscopy, on crystalline antimony of 99.999% purity (Wang et al., arXiv:cond-mat/0608676, 2006).", "A measured heat capacity is at constant pressure, and so tends to lie above one at constant volume. It also includes any share of the spins and of the conduction electrons.", "A measured entropy includes any share of the spins and of the conduction electrons, and what expansion adds, which a value at a fixed volume leaves out.", "A measured frequency includes anharmonicity, which a harmonic one leaves out, and a mode that the measurement doesn't see can lie higher.", "Measured: Debye temperature 201 K (rhombohedral, mean characteristic temperature).", "Measured: Debye temperature 200 K (rhombohedral, 298 K, calorimetric).", "Measured: Debye temperature 200 K (0 to 300 K, approximate value).", "Measured: heat capacity 25.6 J/(K·mol of atoms) (rhombohedral, 298 K).", "Measured: heat capacity 25.6 J/(mol K) (rhombohedral, 298 K).", "Measured: highest zone-centre phonon 155.8 cm⁻¹ (single crystal, 7 K, femtosecond pump-probe reflectivity).", "Measured: highest zone-centre phonon 149.2 cm⁻¹ (rhombohedral beta-phase (grey arsenic type), Raman spectroscopy).", "Measured: standard entropy 45.69 J/(K·mol of atoms) (metal, 298 K).", "Measured: standard entropy 45.7 J/(mol K) (rhombohedral, 298 K).", "Measured: standard entropy 45.69 J/(mol K) (metal, 298 K)."], "ground_state": {"method": "r²SCAN+rVV10", "program": "dft", "energy_above_hull_meV_per_atom": 0, "magnetic_order": "none"}, "notes_on_the_results": {"notes": ["The zone's boundary is listed only where a wave doubles the cell. The softest mode there moves the atoms mostly perpendicular to c.", "The displacements are rough, since they rest on long waves that slide layers, chains or molecules past one another."]}, "run_times": {"this_property": ["r²SCAN+rVV10 single point (2 atoms, 3,584 k-points): 31 s on 4 vCPUs (AMD EPYC).", "r²SCAN+rVV10 single point, 15 runs: from 16 s (2 atoms, 3,584 k-points) to 1.8 min (8 atoms, 896 k-points) on 16 vCPUs, summing to 16 min.", "phonopy, phonon spectrum and thermal properties from given force constants (2 atoms): 2 s on 4 vCPUs (AMD EPYC).", "phonopy, phonon density of states from given force constants (2 atoms): 2 s on 4 vCPUs (AMD EPYC).", "phonopy, phonon dispersion from given force constants (2 atoms): 1 s on 4 vCPUs (AMD EPYC).", "Together these used 4.3 vCPU-hours."]}}